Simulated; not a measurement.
{"material": "amorphous Hf₉₀Al₁₀ oxynitride with 45% N", "nominal_atomic_percent": {"Al": 3.86, "Hf": 34.72, "N": 27.64, "O": 33.78}, "how_its_cells_were_made": "The learned potential PET-MAD-S 1.6 cooled 6 melts of about 101 atoms (starting temperature 4300 to 4500 K) at 94 to 300 K/ps, with its pressure corrected to DFT's, to 45% of their starting temperature, and then to 300 K in a few ps. VASP, in r²SCAN+rVV10 without spin, then relaxed each glass's atoms and volume at 0 K. Springs kept the hot anions from pairing. So fast a quench leaves more disorder than a real glass has, and the composition may really crystallise or unmix.", "cell": "Number 2 of 6. One cell's values scatter about the glass's.", "atoms_in_the_cell": {"Al": 4, "Hf": 35, "N": 28, "O": 34}, "structure": {"method": "A learned potential's quench, last relaxed in r²SCAN+rVV10 by our DFT code.", "cubic_cell_side_angstrom": 10.844, "positions_angstrom": {"Al": [[3.97, 9.74, 3.29], [7.29, 7.28, 5.65], [4.39, 1.46, 0.69], [8.91, 3.3, 9.39]], "Hf": [[5.61, 5.04, 7.08], [7.22, 6.29, 10.19], [6.31, 0.76, 3.2], [1.48, 5.71, 10.69], [9.2, 2.23, 3.8], [9.5, 5.03, 1.73], [5.89, 1.55, 9.09], [0.5, 2.43, 0.5], [0.16, 2.38, 6.35], [4.36, 4.63, 9.93], [7.63, 8.24, 2.18], [7.3, 1.74, 6.36], [1.78, 5.0, 7.3], [9.7, 7.38, 8.24], [2.17, 10.08, 1.13], [6.49, 4.32, 4.16], [5.45, 9.63, 0.26], [2.82, 2.22, 8.73], [3.98, 6.82, 4.92], [9.37, 4.83, 6.64], [1.13, 4.85, 3.76], [3.3, 8.16, 9.3], [7.01, 9.5, 8.09], [3.82, 3.97, 2.34], [0.83, 8.09, 3.33], [1.7, 1.09, 3.63], [9.6, 10.04, 6.17], [3.99, 10.54, 6.36], [6.84, 3.36, 1.26], [8.46, 0.25, 0.56], [3.65, 3.07, 5.52], [4.42, 6.77, 1.55], [10.07, 8.4, 0.24], [0.68, 10.6, 8.73], [1.26, 7.91, 6.35]], "N": [[0.38, 4.33, 5.53], [10.82, 1.17, 4.64], [8.89, 2.97, 5.73], [2.13, 9.8, 3.28], [8.22, 8.41, 6.74], [9.16, 9.5, 1.72], [2.13, 2.87, 6.93], [4.71, 3.13, 8.54], [1.87, 6.8, 4.55], [0.01, 9.06, 7.51], [4.89, 5.46, 3.56], [5.79, 3.22, 5.84], [7.75, 0.81, 4.61], [0.11, 6.98, 9.87], [2.24, 4.35, 9.29], [2.54, 3.2, 3.75], [5.69, 0.3, 7.36], [4.19, 10.84, 1.76], [1.18, 0.96, 1.64], [0.03, 6.34, 6.93], [6.17, 7.71, 0.72], [5.7, 5.81, 8.94], [6.19, 1.72, 0.3], [5.6, 2.75, 2.94], [8.08, 4.15, 2.87], [5.48, 4.89, 0.84], [3.66, 5.1, 6.3], [2.55, 5.52, 1.78]], "O": [[9.48, 2.05, 10.64], [8.71, 6.84, 1.06], [8.2, 4.4, 10.75], [10.68, 3.44, 2.62], [7.56, 2.59, 8.47], [8.2, 0.09, 7.39], [7.08, 10.47, 9.93], [10.66, 6.23, 2.84], [8.15, 1.54, 2.11], [2.56, 0.19, 7.74], [1.16, 1.56, 9.7], [5.13, 10.41, 4.43], [8.51, 5.66, 8.38], [3.46, 6.48, 10.38], [2.42, 7.06, 7.88], [1.93, 9.5, 9.91], [3.69, 8.6, 0.58], [3.29, 8.7, 6.0], [5.6, 7.03, 6.18], [0.03, 4.41, 0.31], [10.7, 8.81, 4.88], [5.11, 8.92, 9.04], [0.94, 8.41, 1.31], [3.36, 2.89, 0.61], [6.73, 10.12, 1.81], [10.04, 10.22, 10.15], [10.15, 3.55, 8.09], [7.5, 5.46, 5.81], [8.17, 8.06, 9.55], [10.51, 0.73, 7.33], [4.38, 8.03, 3.2], [3.19, 1.06, 5.15], [7.49, 7.57, 3.97], [4.07, 0.75, 9.92]]}}, "density": {"method": "The volume that VASP's r²SCAN+rVV10 gave after the learned potential's quench.", "known_error": "It was 4% from the measured density (root mean square) in 45 oxide glasses and dense films.", "g_per_cm3": 9.5}, "thermal_conductivity": {"method": "Calculated by the harmonic theory of Allen and Feldman, in r²SCAN+rVV10 without spin, by our plane-wave PAW DFT code. That relaxed the cell's atoms again at its volume, to 0.003 eV/Å, and found its force constants by perturbation theory, at 500 eV and Γ. They were interpolated to 4×4×4 wavevectors, with the long-ranged forces of the Born charges. A mode's diffusivity sums its couplings to the others by the heat flux, and we gave that sum's delta function a Gaussian's standard deviation of 1.1 meV, which is four spacings of the lower half of the modes. The modes have Bose–Einstein statistics, and the structure is frozen at every temperature. Anharmonicity, the long free paths of sound waves, any electrons' heat and a film's interfaces are left out.", "known_error": "It usually reads low, and it failed its check on films. For about 55 bulk oxide glasses at room temperature, it gave a median 0.8 of the measured value, and 0.65 to 1.1 for eight in ten. About a quarter of those were measured as diffusivities, which we multiplied by our own heat capacities. For 19 oxide and nitride films the median was 0.8 too, but that range was 0.5 to 1.6, and it predicted the changes between one laboratory's films no better than assuming none. In–Zn and In–Ga–Zn oxides read 0.45 to 0.75, and no oxide of Hf or Zr could be checked. Other temperatures are nearly unchecked, and the cold values can be much lower still, as Si₃N₄'s was at 100 K.", "at_300_k_w_per_m_k": 0.805, "along_x_y_and_z_at_300_k_w_per_m_k": [0.787, 0.806, 0.821], "by_temperature_w_per_m_k": {"100 K": 0.396, "150 K": 0.539, "200 K": 0.653, "250 K": 0.74, "300 K": 0.805, "400 K": 0.887, "500 K": 0.934, "600 K": 0.963}}, "dielectric_response": {"method": "Perturbation theory in r²SCAN+rVV10 by our DFT code, on a shifted 2×2×2 mesh, with the ions' part from the harmonic modes at Γ. One soft mode can dominate that part in a cell.", "known_error": "These weren't themselves checked against measurements. In 356 oxide cells both constants were a median 2% above those of a method in VASP, whose static constant erred by about 25% against measured oxides. That one was 1.6 to 1.8 times too high for five of nine films with much La or Zr, and only 0.4 to 0.6 of the four highest measured constants, those of Nb₂O₅, SrTa₂O₆, LaLuO₃ and a bismuth borate.", "electronic_dielectric_constant": 5.7, "static_dielectric_constant": 27.4, "mean_born_charges_e": {"Al": 2.99, "Hf": 4.88, "N": -3.28, "O": -2.68}}, "notes_on_the_results": {"remarks": ["1 of the 6 melts showed Bragg peaks at first, and ended amorphous only when cooled again, faster."]}, "run_times": ["r²SCAN+rVV10 relaxation, perturbation theory with a field and Allen–Feldman sums in our DFT code (101 atoms): 989 s on 16 vCPUs (AMD EPYC)."]}